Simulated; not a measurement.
{"formula": "KCu2CrCl8", "space_group": "P-1", "property": "relaxed structure and formation energy", "method": {"name": "r²SCAN+U+rVV10 (U = 1 eV on Cr)", "program": "dft", "known_error": "On oxides and halides with a U in our tests, it missed measured formation enthalpies by 0.03 eV per atom and volumes by 2% on average. Its competing phases and elements may have used any of our builds. Put on one zero, their energies agreed within 0.13 meV per atom in nine of ten, but about one magnetic run in fifty ended in another state."}, "notes": ["A learned potential took the relaxation's first steps, and DFT finished it. No distortion of lower symmetry was looked for, except any that an order of spins or orbitals brings, so the crystal may be unstable against one.", "The hull is built from a list of measured and predicted phases of these elements, in the same method. Most of those were relaxed by a learned potential and then loosely by DFT, which in a few left the potential's cell as it was.", "The energies of the metals with a U, and of O₂, F₂ and Cl₂, each have a shift that is fitted to measured formation enthalpies.", "A label such as Cl1 counts that element's sites, in the structure's order.", "The formation energy is relative to bcc K, fcc Cu, Cr's fitted energy and Cl₂'s fitted energy.", "Our list of phases has no other structure of this formula, so none was compared.", "r²SCAN binds monovalent Cu in halides too weakly against divalent Cu and the metal, by 0.3 to 0.5 eV for each Cu atom in our tests against measurement. So it makes the real CuCl, CuBr and CuI unstable, and halides with less Cu too stable.", "Its gap is called direct or indirect in the zone of the magnetic cell, which is twice as large as the crystal's primitive cell and folds its bands.", "r²SCAN+U+rVV10 can choose the wrong magnetic order, or give one to a crystal that really has none."], "caution": "Some of these results are doubtful; see the notes after them.", "structure": {"cell": {"a": 5.873, "b": 6.389, "c": 8.233, "alpha": 71.1, "beta": 80.47, "gamma": 85.5}, "sites": [["K", "1a", 0, 0, 0], ["Cu", "2i", 0.4319, 0.4934, 0.2082], ["Cr", "1g", 0, 0.5, 0.5], ["Cl", "2i", 0.1404, 0.4946, 0.7552], ["Cl", "2i", 0.2761, 0.2298, 0.4564], ["Cl", "2i", 0.2727, 0.7594, 0.3271], ["Cl", "2i", 0.4944, 0.7583, 0.939]], "relaxed_in": "r²SCAN+U+rVV10 (U = 1 eV on Cr)", "before_relaxation": {"source": "a calculated one from the Alexandria database", "space_group": "P-1", "cell": {"a": 6.009, "b": 6.646, "c": 8.389, "alpha": 71.68, "beta": 80.58, "gamma": 86.1}, "sites": [["K", "1a", 0, 0, 0], ["Cu", "2i", 0.4265, 0.4969, 0.2056], ["Cr", "1g", 0, 0.5, 0.5], ["Cl", "2i", 0.149, 0.4815, 0.7484], ["Cl", "2i", 0.2643, 0.2441, 0.4463], ["Cl", "2i", 0.2687, 0.7506, 0.3311], ["Cl", "2i", 0.4905, 0.7497, 0.9409]]}}, "values": {"formation_energy_eV_per_atom": -1.191, "energy_above_hull_meV_per_atom": 36, "band_gap_eV": 0.92, "gap_is_direct": true, "least_direct_gap_eV": 0.92, "density_g_per_cm3": 2.89, "volume_Å3_per_atom": 24.01, "magnetic_order": "antiferromagnetic", "kind_of_order_is_decided_in_this_method": false, "net_moment_μB_per_formula_unit": 0.0, "dimensions_of_bonding": 3, "is_polar": false, "nearest_neighbours_Å": {"Cu–Cl": 2.28, "Cr–Cl": 2.34, "K–Cl": 3.22}, "neighbours": {"K": "8 Cl at 3.22 to 3.63 Å [4 more Cl at 4.29 to 4.30 Å]", "Cu": "5 Cl (4 at 2.28 to 2.30 and 1 at 2.59 Å) [CuCl₅ square pyramid]", "Cr": "6 Cl (2 at 2.34, 2 at 2.35 and 2 at 2.37 Å) [CrCl₆ octahedron, angles 86 to 94°]", "Cl1": "1 Cr at 2.37 Å, 1 Cu at 2.59 Å (Cr–Cl–Cu 127°) and 1 K at 3.23 Å", "Cl2": "1 Cu at 2.29 Å and 1 Cr at 2.35 Å (Cu–Cl–Cr 87°)", "Cl3": "1 Cu at 2.29 Å, 1 Cr at 2.34 Å (Cu–Cl–Cr 87°) and 1 K at 3.25 Å", "Cl4": "2 Cu at 2.28 and 2.30 Å (94° apart) and 2 K at 3.22 and 3.63 Å"}, "shortest_distances_of_other_pairs_Å": {"Cu–Cr": 3.2, "Cu–Cu": 3.36}, "lowest_mixture_of_other_formulas": [{"formula": "CuCl2", "space_group": "C2/m", "share_of_atoms": 0.5, "formation_energy_eV_per_atom": -0.73, "structure_is_from": "the Materials Project"}, {"formula": "K3Cr2Cl9", "space_group": "P6_3/mmc", "share_of_atoms": 0.389, "formation_energy_eV_per_atom": -1.809, "structure_is_by_analogy": true}, {"formula": "CrCl3", "space_group": "R-3", "share_of_atoms": 0.111, "formation_energy_eV_per_atom": -1.428, "structure_is_from": "the Materials Project"}], "energy_above_that_mixture_meV_per_atom": 36}, "notes_on_the_results": {"notes": ["Through its 5 Cl, Cu shares edges with 1 Cu and 1 Cr, and a corner with 1 Cr. Through its 6 Cl, Cr shares edges with 2 Cu, and corners with 2 Cu. That count leaves out K.", "The magnetic order is undecided, since the lowest states are too close to rank with confidence.", "Occupations of the d shells' natural orbitals, out of 1 for each spin, with U = 1 eV on Cr: Cr, majority 0.99, 0.98 × 2, 0.39, 0.38 and minority 0.26, 0.25, 0.09, 0.08, 0.07.", "The crystal has moments on Cu, which has no U, and in our tests on such compounds the gap in r²SCAN+U+rVV10 was typically a third of HSE06's."]}, "run_times": {"relaxation_and_ground_state": ["The learned potential PET-OMat, first guess at the structure, which DFT may not use (12 atoms): 10 s on 4 vCPUs (AMD EPYC).", "r²SCAN+U+rVV10 single point, 24 runs (spin-polarised): from 7 s (12 atoms, 48 k-points, light settings) to 38 s (24 atoms, 84 k-points) on 16 vCPUs, summing to 5.6 min.", "r²SCAN+U+rVV10 single point (12 atoms, 48 k-points, light settings): 22 s on 4 vCPUs (Intel Xeon).", "r²SCAN+U+rVV10 relaxation (12 atoms, 72 k-points, spin-polarised, 6 steps): 31 s on 16 vCPUs (Intel Xeon).", "r²SCAN+U+rVV10 single point with band energies, 3 runs (24 atoms, 84 k-points, spin-polarised): from 44 s (bands at 45 k-points) to 3.0 min (bands at 156 k-points) on 16 vCPUs (Intel Xeon), summing to 4.8 min.", "Together these used 3.0 vCPU-hours."]}}